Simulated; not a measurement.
{"formula": "Zr6Ni16Al7", "space_group": "Fm-3m", "property": "plasma frequency and Fermi velocity", "method": {"name": "r²SCAN", "program": "The DFT code and BoltzTraP2 26.3.1", "known_error": "In our tests on 28 metals, its plasma frequencies missed the measured ones by 13% in the median and were mostly too high, most of all in the magnets Fe and FeSn, at 1.7 and 2.6 times the measured."}, "notes": ["BoltzTraP2 interpolated the bands from 897 irreducible k-points. The sums over the Fermi surface are at 300 K, without spin–orbit coupling. The plasma frequency is Drude's, unscreened. All electrons are taken to have one mean free path λ, which isn't calculated. Correlations that make electrons heavier are left out."], "values": {"plasma_frequency_eV": 2.32, "rms_fermi_velocity_1e5_m_per_s": 1.89, "resistivity_times_mean_free_path_1e-16_ohm_m2": 18.9}, "structure": {"cell": {"a": 11.611}, "sites": [["Zr", "24e", 0.2918, 0, 0], ["Ni", "32f", 0.1209, 0.1209, 0.1209], ["Ni", "32f", 0.3303, 0.3303, 0.3303], ["Al", "4a", 0, 0, 0], ["Al", "24d", 0, 0.25, 0.25]], "relaxed_in": "r²SCAN", "starting_structure": "a calculated one from the Alexandria database"}, "ground_state": {"method": "r²SCAN", "program": "dft", "energy_above_hull_meV_per_atom": 0, "magnetic_order": "none"}, "notes_on_the_results": {"notes": ["On their own k-mesh, these sums have 0.78 states per eV and atom at the Fermi level."]}, "run_times": {"this_property": ["r²SCAN single point with band energies, 12 runs (29 atoms, 5×5×5 k-mesh): from 5 s (bands at 16 k-points) to 2.6 min (bands at 448 k-points) on 16 vCPUs, summing to 16 min.", "BoltzTraP2, band interpolation and Boltzmann transport, 6 runs (29 atoms, 13 bands): from 5 s (16 irreducible k-points) to 25 s (897 irreducible k-points) on 4 vCPUs (AMD EPYC), summing to 57 s.", "Together these used 4.4 vCPU-hours."]}}